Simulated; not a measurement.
{"formula": "BaNi2P4", "space_group": "Immm", "property": "phonon spectrum", "method": {"name": "harmonic phonons by finite displacements in r²SCAN", "program": "The DFT code for the forces and phonopy 4.13 for the interpolation, with our own scripts for the force constants and sums", "known_error": "In our tests on crystals that r²SCAN makes metals without moments, the entropy at 298 K was typically 2% from the measured one and at worst 13% too low (13 crystals), the highest optical frequency at Γ, without any longitudinal shift, typically 4% and at worst 14% (14), and the zone's boundary wasn't tested."}, "notes": ["The force constants are from frozen waves at 5 distinct wavevectors, on a superlattice that is at least 10 Å across.", "The electrons are smeared by 0.15 eV, which weakens any anomaly that comes from the Fermi surface.", "The sums over the modes are given whether or not the crystal survives to each temperature, and leave out anharmonicity, thermal expansion and the electrons' part.", "The k-points can move a metal's low modes far: in our tests a denser mesh raised one by half in one metal, and made a large imaginary one real in another.", "An instability that the Fermi surface causes between the calculated wavevectors could be missed, as could a weak one to a uniform strain.", "The Debye temperature is that of a Debye spectrum with the same mean frequency, and can lie far from the usual one, which rests on the sound waves.", "The dispersion's lines are in the reciprocal axes of the conventional cell, and run from Γ up to the wave that doubles the primitive cell. A point with * is interpolated, which is least sure for the lowest branches, and can make a real mode imaginary.", "Wavevectors q are in the reciprocal axes of the conventional cell."], "structure": {"cell": {"a": 5.805, "b": 6.389, "c": 6.623}, "sites": [["Ba", "2a", 0, 0, 0], ["Ni", "4f", 0.2301, 0.5, 0], ["P", "4h", 0, 0.2495, 0.5], ["P", "4j", 0.5, 0, 0.239]], "relaxed_in": "r²SCAN", "starting_structure": "a calculated one from the Materials Project"}, "values": {"has_imaginary_modes": false, "highest_frequency_cm-1": 457, "optical_frequencies_at_gamma_cm-1": [85, 106, 140, 149, 161, 170, 171, 261, 286, 293, 298, 306, 336, 342, 366, 398, 420, 457], "frequencies_at_zone_boundary_cm-1": {"q = (1/2, 0, 1/2)": [58, 79, 117, 121, 127, 134, 140, 180, 188, 222, 240, 262, 282, 296, 313, 329, 352, 356, 382, 436, 438], "q = (1/2, 1/2, 0)": [62, 77, 88, 109, 117, 150, 152, 165, 185, 229, 253, 277, 285, 293, 300, 330, 335, 349, 404, 411, 454], "q = (0, 1/2, 1/2)": [66, 84, 94, 111, 117, 129, 161, 183, 195, 232, 250, 260, 285, 303, 311, 316, 332, 362, 396, 439, 444], "q = (0, 0, 1)": [66, 80, 105, 131, 148, 155, 179, 184, 197, 218, 220, 256, 285, 290, 307, 321, 345, 366, 378, 419, 448]}, "dispersion_cm-1": {"(ζ, 0, 0)": {"ζ = 0": [0, 0, 0, 85, 106, 140, 149, 161, 170, 171, 261, 286, 293, 298, 306, 336, 342, 366, 398, 420, 457], "ζ = 1/4*": [42, 47, 77, 85, 107, 133, 151, 162, 173, 176, 258, 284, 290, 297, 305, 335, 341, 367, 396, 416, 455], "ζ = 1/2*": [62, 75, 104, 118, 118, 128, 160, 167, 179, 191, 247, 282, 283, 293, 304, 335, 335, 367, 390, 413, 452], "ζ = 3/4*": [66, 80, 107, 133, 135, 142, 174, 181, 188, 211, 230, 267, 283, 290, 306, 326, 341, 366, 382, 416, 449], "ζ = 1": [66, 80, 105, 131, 148, 155, 179, 184, 197, 218, 220, 256, 285, 290, 307, 321, 345, 366, 378, 419, 448]}, "(0, ζ, 0)": {"ζ = 0": [0, 0, 0, 85, 106, 140, 149, 161, 170, 171, 261, 286, 293, 298, 306, 336, 342, 366, 398, 420, 457], "ζ = 1/4*": [45, 48, 67, 94, 104, 135, 152, 161, 173, 175, 264, 285, 294, 300, 303, 337, 344, 353, 401, 419, 457], "ζ = 1/2*": [62, 83, 84, 122, 123, 126, 164, 167, 181, 188, 261, 281, 292, 298, 304, 325, 337, 351, 400, 419, 455], "ζ = 3/4*": [65, 82, 103, 127, 141, 142, 173, 181, 192, 208, 235, 271, 280, 301, 305, 319, 348, 348, 391, 420, 451], "ζ = 1": [66, 80, 105, 131, 148, 155, 179, 184, 197, 218, 220, 256, 285, 290, 307, 321, 345, 366, 378, 419, 448]}, "(0, 0, ζ)": {"ζ = 0": [0, 0, 0, 85, 106, 140, 149, 161, 170, 171, 261, 286, 293, 298, 306, 336, 342, 366, 398, 420, 457], "ζ = 1/4*": [42, 46, 61, 102, 107, 135, 152, 164, 174, 180, 258, 286, 295, 297, 301, 338, 343, 363, 394, 425, 454], "ζ = 1/2*": [70, 70, 83, 119, 129, 148, 165, 172, 180, 196, 250, 272, 285, 296, 308, 328, 352, 360, 384, 435, 445], "ζ = 3/4*": [68, 78, 101, 130, 143, 152, 177, 184, 190, 207, 236, 254, 285, 293, 311, 320, 349, 362, 378, 428, 445], "ζ = 1": [66, 80, 105, 131, 148, 155, 179, 184, 197, 218, 220, 256, 285, 290, 307, 321, 345, 366, 378, 419, 448]}}, "density_of_states": {"bin_width_cm-1": 25, "percent_of_modes": [0, 1, 6, 6, 8, 9, 9, 6, 3, 4, 5, 10, 8, 8, 5, 4, 3, 5, 2]}, "mean_frequency_cm-1": 240, "mean_frequency_by_element_cm-1": {"Ba": 88, "Ni": 194, "P": 301}, "debye_temperature_of_the_mean_frequency_K": 460, "widest_gap_cm-1": 11, "branch_groups": [{"branches": 18, "range_cm-1": [0, 367], "kinetic_energy_percent": {"P": 51, "Ni": 33, "Ba": 17}}, {"branches": 1, "range_cm-1": [378, 404], "kinetic_energy_percent": {"P": 97}}, {"branches": 2, "range_cm-1": [411, 457], "kinetic_energy_percent": {"P": 95}}], "zero_point_energy_meV_per_atom": 44.6, "vibrational_free_energy_meV_per_atom": {"50 K": 44, "100 K": 42, "200 K": 28, "298 K": 5, "600 K": -106, "1000 K": -311}, "vibrational_entropy_J_per_K_mol_atoms": {"50 K": 2.2, "100 K": 7.6, "200 K": 18.3, "298 K": 26.6, "600 K": 42.8, "1000 K": 55.3}, "isochoric_heat_capacity_J_per_K_mol_atoms": {"50 K": 4.6, "100 K": 11.4, "200 K": 19.1, "298 K": 21.9, "600 K": 24.1, "1000 K": 24.6}, "isochoric_specific_heat_at_298_K_J_per_g_K": 0.406, "mean_on_site_force_constant_N_per_m": {"Ba": 71, "Ni": 150, "P": 183}, "rms_displacement_along_one_axis_at_298_K_Å": {"Ba": 0.096, "Ni": 0.076, "P": 0.074}, "rms_displacement_along_one_axis_at_0_K_Å": {"Ba": 0.039, "Ni": 0.042, "P": 0.047}, "rms_displacement_by_axis_at_298_K_Å": {"Ba": {"a": 0.072, "b": 0.094, "c": 0.115}, "Ni": {"a": 0.082, "b": 0.075, "c": 0.07}, "P": {"a": 0.077, "b": 0.076, "c": 0.07}}}, "ground_state": {"method": "r²SCAN", "program": "dft", "energy_above_hull_meV_per_atom": 0, "magnetic_order": "none"}, "notes_on_the_results": {"notes": ["The zone's boundary is listed only where a wave doubles the cell. The softest mode there has 91% of its kinetic energy on Ba, and moves the atoms mostly along c. Ba moves furthest."]}, "run_times": {"this_property": ["r²SCAN single point (7 atoms, 768 k-points): 18 s on 4 vCPUs (AMD EPYC).", "r²SCAN single point, 33 runs: from 17 s (7 atoms, 768 k-points) to 52 s (14 atoms, 384 k-points) on 16 vCPUs, summing to 16 min.", "phonopy, phonon spectrum and thermal properties from given force constants (7 atoms): 2 s on 4 vCPUs (AMD EPYC).", "phonopy, phonon density of states from given force constants (7 atoms): 2 s on 4 vCPUs (AMD EPYC).", "phonopy, phonon dispersion from given force constants (7 atoms): 1 s on 4 vCPUs (AMD EPYC).", "Together these used 4.2 vCPU-hours."]}}